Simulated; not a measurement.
{"formula": "Sc3CoPd2", "space_group": "P4/mmm", "property": "altermagnetism and spin splitting", "method": {"name": "r²SCAN", "program": "dft", "known_error": "Its classing of a given order agreed with a second analysis for all 137 antiferromagnets in our tests, so it is as sure as the calculated order and structure."}, "notes": ["The remaining notes are on the crystal's structure and ground state.", "r²SCAN puts the magnetic metals Cr, Fe and Co too low in energy beside many of their compounds, so one that has been made can seem unstable, most of all where that element is among its competing phases.", "r²SCAN can give a metal moments that are too large, or that the real one lacks, and can choose the wrong order."], "caution": "The crystal's structure or ground state is in some doubt; see the notes after the results.", "values": {"is_altermagnet": false, "largest_spin_moment_within_a_sphere_μB": 1.42}, "structure": {"cell": {"a": 3.233, "c": 9.834}, "sites": [["Sc", "1a", 0, 0, 0], ["Sc", "2g", 0, 0, 0.3446], ["Co", "1d", 0.5, 0.5, 0.5], ["Pd", "2h", 0.5, 0.5, 0.1675]], "relaxed_in": "r²SCAN", "starting_structure": "a calculated one from the Alexandria database"}, "ground_state": {"method": "r²SCAN", "program": "dft", "energy_above_hull_meV_per_atom": 6, "magnetic_order": "antiferromagnetic"}, "notes_on_the_results": {"notes": ["In the calculated order, spins are parallel out to 9.70 Å, and opposed in all of the Co–Co pairs at 9.83 Å and in none at 10.22 Å. The real crystal's pattern can be another.", "It isn't an altermagnet, since a translation takes one spin's atoms to the other's, which makes the two spins' bands the same at every k-point. None of the orders that were searched is one.", "The remaining notes are on the crystal's structure and ground state.", "Against the structure on which the magnetic orders were first compared, the lowest one's relaxation strains the crystal by up to 2.3%."]}}